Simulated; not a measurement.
{"formula": "LaPd2Sb2", "space_group": "I4/mmm", "property": "orbital make-up of the electronic states", "method": {"name": "r²SCAN, with Löwdin's projections of the states", "program": "our DFT code", "known_error": "In our tests on 61 crystals, our DFT code and VASP agreed within 0.05 eV on a centre and 1 point on a share nine times in ten, but another choice of orbitals often changes a share by 10 to 60% of itself, and typically moves a centre by 0.1 eV, or by 0.3 for an early metal's d and 0.7 for a metal's p."}, "notes": ["Our DFT code projects the states on free atoms' orbitals, made orthogonal by Löwdin's method, and our own script averages over energy, so counts and shares are approximate.", "A shell's centre is the mean energy of the middle 80% of its filled states, over all its element's atoms, and its marks are the means around their 10% and 90% points. Its count includes its share of the bonds, so a formally empty shell has one too.", "Energies are from the Fermi level, and states are counted down to −12 eV, or −17 for La 5d, Sb 5s and Sb 5p. A shell may have gaps between its marks, so its centre is a mean and needn't be a level. Weight in a distant band can pull a mark far out, and the centre too.", "Densities of states are of both spins, and are converged to about 5%, except beside narrow peaks and in dips. Those at the Fermi level are averaged over about 0.1 eV, so beside a steep edge they take in its tail.", "The rest of the states lies in shells that aren't named, such as most elements' outer s, or in no orbital, as between the atoms. Most metals' empty p shells aren't projected on, so their neighbours' counts and shares take in part of that weight.", "The d shell of La is wide enough to take in part of the neighbours' states, so its weight in the filled states and at the Fermi level can be too high.", "The f shell of La is empty in the free atom, so its count is mixed in from other states, and its weight in the filled states and at the Fermi level depends much on the projection.", "These states are calculated without spin–orbit coupling, which would split Sb 5p."], "caution": "The crystal's structure or ground state is in some doubt; see the notes after the results.", "structure": {"cell": {"a": 4.557, "c": 11.125}, "sites": [["La", "2a", 0, 0, 0], ["Pd", "4d", 0, 0.5, 0.25], ["Sb", "4e", 0, 0, 0.3724]], "relaxed_in": "r²SCAN", "starting_structure": "a calculated one from the Alexandria database"}, "values": {"filled_shells": {"La 5d": {"electrons_per_atom": 2.1, "centre_eV": -2.45, "lower_mark_eV": null, "upper_mark_eV": -0.4}, "La 4f": {"electrons_per_atom": 0.2, "centre_eV": -1.66, "lower_mark_eV": -5.0, "upper_mark_eV": -0.2}, "Pd 4d": {"electrons_per_atom": 9.4, "centre_eV": -3.38, "lower_mark_eV": -5.0, "upper_mark_eV": -1.6}, "Sb 5s": {"electrons_per_atom": 1.5, "centre_eV": -10.24, "lower_mark_eV": -11.5, "upper_mark_eV": -4.9}, "Sb 5p": {"electrons_per_atom": 3.4, "centre_eV": -3.83, "lower_mark_eV": -5.9, "upper_mark_eV": -0.9}}, "states_at_the_fermi_level_per_eV_per_atom": 0.31, "mean_states_per_eV_per_atom_in_ranges_from_the_fermi_level": {"−1.5 to 0 eV": 0.64, "−0.3 to 0 eV": 0.35, "0 to 0.3 eV": 0.27, "0 to 1.5 eV": 0.51}, "shares_at_the_fermi_level_percent": {"Sb 5p": 33, "La 5d": 26, "Pd 4d": 24, "La 4f": 7, "Sb 5s": 3, "the rest": 7}, "states_at_the_fermi_level_per_eV_per_atom_of_its_element": {"La 5d": 0.41, "La 4f": 0.11, "Pd 4d": 0.19, "Sb 5s": 0.026, "Sb 5p": 0.26}}, "ground_state": {"method": "r²SCAN", "program": "our DFT code", "energy_above_hull_meV_per_atom": 39, "magnetic_order": "none"}, "notes_on_the_results": {"notes": ["Part of La 5d lies far down, among the s bands, which pull its lower mark down to −7.6 eV, so that isn't given as a value.", "Within 1.5 eV of the Fermi level the density of states, per eV and atom and averaged over about 0.1 eV, is highest (2.18) at the upper end of that range. Within 1.5 eV of the Fermi level it is lowest (0.23) at +0.40 eV.", "The remaining notes are on the crystal's structure and ground state.", "The crystal lies 39 meV per atom above another structure of this formula, one from the Materials Project in space group P4/nmm."]}, "run_times": {"this_property": ["Our DFT code, r²SCAN single point with density of states (5 atoms, 9×9×9 k-mesh, 16×16×16 k-mesh for the density of states): 94 s on 4 vCPUs (Intel Xeon)."]}}